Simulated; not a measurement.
{"formula": "AgCuZnSnTe4", "space_group": "I-4", "property": "point defect", "of": {"defect": "Zn vacancy"}, "method": {"name": "HSE06 supercell at one k-point, with the atoms held where r²SCAN+rVV10 left them after a search in PBEsol, and corrected for its size", "program": "VASP 6.6.1, with our DFT code for the band gap and the permittivities, our DFT code for the step to the valence-band top, and pydefect 0.10.1 for the correction", "known_error": "This sort of defect wasn't checked systematically, but donors' levels deeper than 0.1 eV were 0.3 eV from measured ones on average, and anion vacancies' 0.5 eV; those tests had no host whose gap r²SCAN closes. Any check of this hybrid's levels against measurement, here or in the notes, used r²SCAN's step from the supercell's highest filled level to the valence-band top. None was repeated with the hybrid's own step, which is used here. That step is calculated in our DFT code, and is taken to be the same in VASP."}, "notes": ["Charges from +2 to −2 were calculated, in a supercell of 48 atoms whose images lie 11.6 Å apart. There, at one mean-value k-point, away from Γ, VASP relaxed 17 defect structures with PBEsol, and then, with r²SCAN+rVV10, the best at each charge that the defect held. A relaxation stops, often at its first step in the second functional, once it is predicted to gain under 4 meV more in the first or 8 meV in the second, and that gain is counted. One that runs out of steps may have up to 50 meV left. The size correction (after Kumagai and Oba) uses a static permittivity of 10.8 to 11.4 by axis, from our DFT code's perturbation theory with r²SCAN. That functional gives this crystal next to no gap, so the permittivity is a rough one, from a coarse k-mesh that avoids the points of high symmetry, and with the response to a field in HSE06.", "The remaining notes are on the crystal's structure and ground state.", "r²SCAN+rVV10 puts Cu's and Ag's filled d levels too high, so such a compound's gap is typically 0.6 to 1.1 eV too narrow, and can close."], "caution": "Some of these results are doubtful; see the notes after them.", "structure": {"cell": {"a": 6.198, "c": 12.423}, "sites": [["Ag", "2a", 0, 0, 0], ["Cu", "2b", 0, 0, 0.5], ["Zn", "2c", 0, 0.5, 0.25], ["Sn", "2d", 0, 0.5, 0.75], ["Te", "8g", 0.2263, 0.2468, 0.3807]], "relaxed_in": "r²SCAN+rVV10", "starting_structure": "a calculated one from the Open Quantum Materials Database"}, "values": {"host_band_gap_eV": 0.44, "stable_charges": [0, -1, -2], "further_charges_may_be_stable": true, "transition_levels": [{"charges": "0/-1", "above_valence_band_eV": null, "below_conduction_band_eV": null}, {"charges": "-1/-2", "above_valence_band_eV": null, "below_conduction_band_eV": null}]}, "ground_state": {"method": "r²SCAN+rVV10", "program": "our DFT code", "energy_above_hull_meV_per_atom": 26, "magnetic_order": "none"}, "notes_on_the_results": {"notes": ["VASP then ran HSE06 on four of the defect's structures and on the perfect cell, with the atoms held. Those are the states that were stable in r²SCAN or might become so, and the hybrid hasn't tested any other charge. The valence-band top is the perfect cell's highest level, moved by HSE06's own step from its k-point to the true top, and the gap of 0.4 eV is HSE06's by our DFT code. Spin–orbit coupling is left out, and may narrow that gap by up to a few tenths of an eV. The step from the perfect cell's highest filled level to the valence-band top is 0.40 eV, by two HSE06 runs in our DFT code on r²SCAN+rVV10's structures: the perfect supercell at its one k-point, and the crystal's own cell on a k-mesh. Having only one k-point shifts that level, usually downwards through the exact exchange, and counting the step from it cancels that error.", "A carrier is widely spread in the hybrid. In so small a cell its exchange with itself and the size correction then make its level too deep, so that isn't settled. In our tests such acceptors came out 0.15 to 0.35 eV deeper than measured.", "As the Fermi level rises through the gap, the defect's charge goes from 0 to −1, then −2. (0/−1) isn't settled: at a charge of 0, a further hole may well be held like the one before it, but this method can't show by how much. (−1/−2) isn't settled, and came out 0.24 eV above the valence-band top and 0.20 eV below the conduction-band bottom. It isn't known whether the defect can turn positive.", "Counting from the valence-band top, the study from r²SCAN+rVV10's energies, in the same gap, has (0/−1) not settled; (−1/−2) at 0.12 eV.", "At a charge of −2, its 4 nearest Te (at first 2.66 Å away) move about 0.15 Å inwards. At a charge of −1, with one unpaired electron and 60% of the atoms' spin on six Te and two Cu, its 4 nearest Te (at first 2.66 Å away) move about 0.15 Å inwards.", "At a charge of −1 a carrier has a wide orbital, which in so small a cell gains up to 0.09 eV too much by exchange with itself, so it may be bound that much less.", "At a charge of 0 or above, the vacancy's holes can bond the anions around it in many ways. So further starting structures brought those anions together, or moved one towards the empty site. The most promising new structures, if any, were also relaxed in r²SCAN+rVV10, and count where it finds them clearly lower. A still lower one isn't ruled out. That near the conduction-band bottom, and at so high a charge, (−1/−2) may not lie in the gap at all, given the error of the correction for the cell's size.", "These further numbers aren't settled. By HSE06's own states, at 0, −1 and −2, (0/−1) lies 0.11 eV inside the valence band. The energy of so spread a hole depends on the cell. At its one k-point, the perfect crystal's highest filled level lies 0.40 eV below the valence-band top, and the hole gains up to 0.09 eV by exchange with itself.", "The study in r²SCAN has these doubts, which the hybrid hasn't tested. With the Fermi level at the conduction-band bottom, Cu on Zn's site and a distant vacancy of Cu together cost 0.5 eV less, so there this vacancy may turn into such a pair."]}, "run_times": {"this_property": ["Our DFT code, r²SCAN single point, 2 runs (8 atoms): 9 s (36 k-points) and 49 s (432 k-points) on 4 vCPUs (Intel Xeon).", "Our DFT code, r²SCAN single point with band energies, 3 runs (8 atoms): from 30 s (75 k-points, bands at 4 k-points) to 54 s (200 k-points, bands at 143 k-points) on 4 vCPUs, summing to 1.9 min.", "Our DFT code, r²SCAN single point with band energies (8 atoms, 200 k-points, bands at 476 k-points): 4 s on one H100 GPU.", "Our DFT code, HSE06 single point with band energies, 2 runs (8 atoms, 75 k-points): 65 s (bands at 3 k-points) and 1.9 min (bands at 2 k-points) on 16 vCPUs (AMD EPYC).", "Our DFT code, HSE06 single point (8 atoms, 75 k-points): 60 s on 16 vCPUs (Intel Xeon 6975P-C).", "Our DFT code, r²SCAN DFPT permittivity and Born charges with their ground state, stopped by an error (8 atoms, 32 k-points): 14 s on 16 vCPUs (AMD EPYC).", "Our DFT code, HSE06 DFPT permittivity and Born charges with their ground state (8 atoms, 32 k-points): 26 min on 16 vCPUs (Intel Xeon 6975P-C).", "Our DFT code, r²SCAN DFPT Γ-point phonons with their ground state (8 atoms, 32 k-points): 63 min on 4 vCPUs (Intel Xeon 6975P-C).", "pydefect, finite-size charge corrections, 16 runs: 2 to 4 s each on 4 vCPUs, summing to 40 s.", "Our DFT code, HSE06 single point of the perfect supercell for the step to the valence-band top (48 atoms, 1 k-point): 42 s on 16 vCPUs (Intel Xeon).", "Our DFT code, HSE06 single point with band edges for the step to the valence-band top (8 atoms, 100 k-points): 57 s on 16 vCPUs (Intel Xeon).", "Its runs, timed or not, include those on the perfect crystal, and the semilocal search for the defect's structures."]}}